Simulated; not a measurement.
{"formula": "TiRhSn", "space_group": "Cm", "property": "band gap under pressure", "method": {"name": "r²SCAN, from cells of slightly less and more volume with the shape and atoms relaxed, at 0 K", "program": "dft", "known_error": "In our tests of r²SCAN on nine mostly stiff crystals without moments, the gap's dE/d ln V was on average 1.0 eV from the measured one and its dE/dP 7 meV per GPa, though a soft crystal's error per GPa can be many times that."}, "notes": ["The slopes leave out spin–orbit coupling, which can change them.", "The remaining notes are on the crystal's structure and ground state.", "In an intermetallic compound, boride, carbide or silicide of a transition metal, the gap in r²SCAN can be too wide as well as too narrow."], "caution": "Some of these results are doubtful; see the notes after them.", "structure": {"cell": {"a": 7.623, "b": 4.558, "c": 7.379, "beta": 120.02}, "sites": [["Ti", "2a", 0, 0, 0], ["Ti", "2a", 0.0903, 0, 0.5103], ["Rh", "2a", 0.2863, 0, 0.9127], ["Rh", "2a", 0.3385, 0, 0.3526], ["Sn", "2a", 0.5549, 0, 0.7695], ["Sn", "2a", 0.6439, 0, 0.2819]], "relaxed_in": "r²SCAN", "starting_structure": "a calculated one from the Alexandria database"}, "values": {"gap_slope_with_pressure_meV_per_GPa": 0.6, "gap_slope_with_log_volume_eV": -0.08, "least_direct_gap_slope_with_log_volume_eV": null, "hydrostatic_bulk_modulus_GPa": 136}, "ground_state": {"method": "r²SCAN", "program": "dft", "energy_above_hull_meV_per_atom": 9, "band_gap_eV": 0.43, "band_gap_with_spin_orbit_eV": 0.41, "magnetic_order": "none"}, "notes_on_the_results": {"notes": ["With 2% less and more volume (steps of 0.02 in ln V), and the shape and atoms relaxed, the pressure changes by +2.85 and −2.60 GPa, which is a bulk modulus of 136 GPa. Each 1% of volume changes a by 0.28%, b by 0.29% and c by 0.51%, and the angles too.", "The r²SCAN gap changes by 0 meV when squeezed and by −3 meV when stretched, so dE/d ln V is −0.08 eV and dE/dP is 0.6 meV per GPa. The two sides differ, so that slope is rough.", "The least direct gap changes by −6 meV when squeezed and by −7 meV when stretched. Those make no single slope. The squeezed side alone gives a dE/d ln V of 0.32 eV and the stretched side −0.37, and neither counts as a result.", "A slope of under 1 eV in the volume is within the method's error, so even its sign is unsure.", "The remaining notes are on the crystal's structure and ground state.", "Learned potentials relaxed some other structures of this formula and put them higher, and DFT didn't calculate them, so one may still be lower."]}, "run_times": {"this_property": ["r²SCAN relaxation in a fixed cell, 7 runs (6 atoms, 375 k-points): from 11 s (3 steps) to 29 s (4 steps) on 16 vCPUs (AMD EPYC), summing to 2.2 min.", "r²SCAN single point with band energies, 3 runs (6 atoms): from 17 s to 22 s (both of those: 196 k-points, bands at 92 k-points) on 4 vCPUs (AMD EPYC), summing to 58 s.", "Together these used 39 vCPU-minutes."]}}